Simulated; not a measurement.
{"formula": "RbSrNpCl6", "space_group": "P-31c", "property": "magnetic ground state among collinear orders", "method": {"name": "r²SCAN+rVV10", "program": "dft", "known_error": "On compounds of Ce, Yb and the actinides in our tests, it told rightly whether a magnet has a net moment or is an antiferromagnet in 29 of 41, and gave moments to 30 of 43 that have no magnetic order."}, "notes": ["The moments are spins alone, and a site's is that within a sphere whose radius is about 0.4 of its atom's shortest bond.", "The values with spin–orbit coupling rest on a further run, with no atom moved and the spins started along c. All the others leave it out. A small change in an actinide's spin doesn't show that the coupling matters little.", "A partly filled 5f shell has several states in r²SCAN, and a calculation can end in one that is up to 0.1 eV per atom above the lowest, with another gap and another ranking of the magnetic orders.", "The moments on neptunium are the spins alone, without the orbital moment, which opposes the spin and is usually as large or larger. The real moments on neptunium, and their order, may be quite different, or they may vanish.", "r²SCAN puts the filled 5f levels of neptunium too high and the empty ones too low, so the real gap may be much wider than r²SCAN's, as it was by 1.5 to 2 eV in our tests of three dioxides.", "With spin–orbit coupling a gap in r²SCAN+rVV10 is usually too narrow, so it needn't be nearer the real one than the gap without."], "caution": "Some of these results are doubtful; see the notes after them.", "values": {"magnetic_order": "antiferromagnetic", "kind_of_order_is_decided_in_this_method": false, "net_moment_μB_per_formula_unit": 0.0, "site_moments_μB": {"Np": [3.69, -3.69]}, "with_spin_orbit": {"sizes_of_spin_moments_μB": {"Np": 3.56}}, "without_it_on_the_same_k_points": {"sizes_of_spin_moments_μB": {"Np": 3.69}}}, "structure": {"cell": {"a": 7.471, "c": 12.929}, "sites": [["Rb", "2b", 0, 0, 0], ["Sr", "2c", "1/3", "2/3", 0.25], ["Np", "2d", "2/3", "1/3", 0.25], ["Cl", "12i", 0.0135, 0.3773, 0.6315]], "relaxed_in": "r²SCAN+rVV10", "starting_structure": "a calculated one from the Alexandria database"}, "ground_state": {"method": "r²SCAN+rVV10", "program": "dft", "energy_above_hull_meV_per_atom": 89}, "notes_on_the_results": {"notes": ["The magnetic order is undecided, since the orders that were compared may have ended in different structures or states. The values are for the one that ends lowest. Spins are opposed in 2/3 of the Np–Np pairs at 7.47 Å and in 2/3 at 7.77 Å. The spins form alternating (110) layers, 3.7 Å apart. With its spins parallel, the net moment is 4.00 μB per formula unit, which counts the spin outside the spheres too.", "This is the lowest state found from 11 collinear starts. With the two compared states relaxed and with the full k-points, this state lies 58 meV per Np below parallel spins.", "In its magnetic order, a distortion strains the crystal by up to 0.6% and shifts atoms by up to 0.03 Å, which is averaged out in the structure that is given.", "The spins lie far apart for so large a coupling. So the final difference probably comes from a distortion or a state that only one of the orders reached.", "The ground state's band edges weren't searched for again with spin–orbit coupling, so its gap with that may be too wide."]}}